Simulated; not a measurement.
{"formula": "DyAuAl", "space_group": "Pnma", "property": "plasma frequency and Fermi velocity", "method": {"name": "r²SCAN", "program": "Our DFT code and BoltzTraP2 26.3.1", "known_error": "In our tests on 28 metals, its plasma frequencies missed the measured ones by 13% in the median and were mostly too high, most of all in the magnets Fe and FeSn, at 1.7 and 2.6 times the measured."}, "notes": ["BoltzTraP2 interpolated the bands from 2565 irreducible k-points. The sums over the Fermi surface are at 300 K, without spin–orbit coupling. The plasma frequency is Drude's, unscreened. All electrons are taken to have one mean free path λ, which isn't calculated. Correlations that make electrons heavier are left out.", "The remaining notes are on the crystal's structure and ground state.", "Dy is calculated as trivalent, with its 4f electrons held in the core, so their moment and levels are left out. Its PAW file is pslibrary's, regenerated with an added f projector that was set by agreement with VASP.", "The ground state's values with spin–orbit coupling are our DFT code's without it, plus the changes that VASP finds in r²SCAN, since our DFT code can't add it with our PAW files that hold 4f electrons in the core."], "values": {"plasma_frequency_eV": 3.52, "rms_fermi_velocity_1e5_m_per_s": 4.36, "resistivity_times_mean_free_path_1e-16_ohm_m2": 18.7, "lowest_plasma_frequency_eV": 2.67, "highest_plasma_frequency_eV": 4.56, "resistivity_times_mean_free_path_along_best_axis_1e-16_ohm_m2": 10.9, "resistivity_times_mean_free_path_along_worst_axis_1e-16_ohm_m2": 31.0}, "structure": {"cell": {"a": 7.187, "b": 4.437, "c": 7.739}, "sites": [["Dy", "4c", 0.0083, 0.25, 0.1977], ["Au", "4c", 0.2871, 0.25, 0.9057], ["Al", "4c", 0.1729, 0.25, 0.5785]], "relaxed_in": "r²SCAN", "starting_structure": "a calculated one from the Materials Project"}, "ground_state": {"method": "r²SCAN", "program": "our DFT code", "energy_above_hull_meV_per_atom": 0, "magnetic_order_without_4f_moments": "none"}, "notes_on_the_results": {"notes": ["The plasma frequency is 4.56 eV along b, 3.04 along c and 2.67 along a, with a root mean square of 3.52. On their own k-mesh, these sums have 0.51 states per eV and atom at the Fermi level.", "The resistivity times λ is 10.9 × 10⁻¹⁶ Ω m² along b, 27.6 along c and 31.0 along a, with a harmonic mean of 18.7."]}, "run_times": {"this_property": ["Our DFT code, r²SCAN single point with band energies, 10 runs (12 atoms, 200 k-points): from 10 s (bands at 69 k-points) to 36 s (bands at 1,282 k-points) on 16 vCPUs (AMD EPYC), summing to 3.5 min.", "BoltzTraP2, band interpolation and Boltzmann transport, 5 runs (12 atoms, 6 bands): from 4 s (69 irreducible k-points) to 55 s (2,565 irreducible k-points) on 4 vCPUs (AMD EPYC), summing to 78 s.", "Together these used 60 vCPU-minutes."]}}